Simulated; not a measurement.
{"formula": "CaRhSi2", "space_group": "Pnma", "property": "orbital make-up of the electronic states", "method": {"name": "r²SCAN, with Löwdin's projections of the states", "program": "our DFT code", "known_error": "In our tests on 61 crystals, our DFT code and VASP agreed within 0.05 eV on a centre and 1 point on a share nine times in ten, but another choice of orbitals often changes a share by 10 to 60% of itself, and typically moves a centre by 0.1 eV, or by 0.3 for an early metal's d and 0.7 for a metal's p."}, "notes": ["Our DFT code projects the states on free atoms' orbitals, made orthogonal by Löwdin's method, and our own script averages over energy, so counts and shares are approximate.", "A shell's centre is the mean energy of the middle 80% of its filled states, over all its element's atoms, and its marks are the means around their 10% and 90% points. Its count includes its share of the bonds, so a formally empty shell has one too.", "Energies are from the Fermi level, and states are counted down to −12 eV, or −17 for Si 3p. A shell may have gaps between its marks, so its centre is a mean and needn't be a level. Weight in a distant band can pull a mark far out, and the centre too.", "Densities of states are of both spins, and are converged to about 5%, except beside narrow peaks and in dips. Those at the Fermi level are averaged over about 0.1 eV, so beside a steep edge they take in its tail.", "The rest of the states lies in shells that aren't named, such as most elements' outer s, or in no orbital, as between the atoms. Most metals' empty p shells aren't projected on, so their neighbours' counts and shares take in part of that weight.", "The empty d shell of Ca is projected on for the shares, and not for the counts.", "The d shell of Ca is wide enough to take in part of the neighbours' states, so its weight at the Fermi level can be too high."], "caution": "The crystal's structure or ground state is in some doubt; see the notes after the results.", "values": {"filled_shells": {"Rh 4d": {"electrons_per_atom": 8.5, "centre_eV": -2.91, "lower_mark_eV": -5.1, "upper_mark_eV": -0.9}, "Si 3p": {"electrons_per_atom": 3.1, "centre_eV": -3.32, "lower_mark_eV": -7.1, "upper_mark_eV": -0.6}}, "states_at_the_fermi_level_per_eV_per_atom": 0.45, "mean_states_per_eV_per_atom_in_ranges_from_the_fermi_level": {"−1.5 to 0 eV": 0.57, "−0.3 to 0 eV": 0.53, "0 to 0.3 eV": 0.29, "0 to 1.5 eV": 0.31}, "shares_at_the_fermi_level_percent": {"Si 3p": 38, "Rh 4d": 34, "Ca 3d": 16, "the rest": 12}, "states_at_the_fermi_level_per_eV_per_atom_of_its_element": {"Ca 3d": 0.3, "Rh 4d": 0.61, "Si 3p": 0.35}}, "structure": {"cell": {"a": 7.29, "b": 3.864, "c": 10.187}, "sites": [["Ca", "4c", 0.1364, 0.25, 0.1264], ["Rh", "4c", 0.0096, 0.25, 0.6177], ["Si", "4c", 0.1734, 0.25, 0.8205], ["Si", "4c", 0.1843, 0.25, 0.4247]], "relaxed_in": "r²SCAN", "starting_structure": "a calculated one from the Alexandria database"}, "ground_state": {"method": "r²SCAN", "program": "our DFT code", "energy_above_hull_meV_per_atom": 51, "magnetic_order": "none"}, "notes_on_the_results": {"notes": ["Within 1.5 eV of the Fermi level the density of states, per eV and atom and averaged over about 0.1 eV, is highest (0.68) at −0.50 eV. Within 1.5 eV of the Fermi level it is lowest (0.15) at +0.45 eV.", "The remaining notes are on the crystal's structure and ground state.", "The crystal lies 51 meV per atom above another structure of this formula, one from Alexandria in space group P2_1/m."]}, "run_times": {"this_property": ["Our DFT code, r²SCAN single point with density of states, 2 runs (16 atoms, 180 k-points, 1,071-point k-mesh for the density of states): 39 to 52 s each on 16 vCPUs (Intel Xeon).", "Of these, the runs added for the analysis of the shells (methods run: r²SCAN) used 14 vCPU-minutes.", "Of these, the runs added for the analysis of the Fermi level (methods run: r²SCAN) used 10 vCPU-minutes.", "A calculation may also rest on runs that weren't added for it."]}}